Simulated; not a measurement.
{"material": "amorphous SiO₂/largely crystalline HfO₂ with an oxide layer of 50% Ce and 50% Ti", "family": "dipole layers between amorphous silica and largely crystalline hafnia", "design": {"dopant": "Ti", "codopant": "Ce", "share": 50}, "added_cations_1e14_per_cm2": {"Ce": 3.63, "Ti": 3.63}, "method": "Learned potentials made this structure. NEP89 quenched the two films, and PET-MAD relaxed them, and then, with every mass set to 25 u, melted the middle of the stack at 5000 K, held it at 3200 K for 4.5 ps, cooled it to 1400 K in 9 ps and then to 100 K, and relaxed it. r²SCAN at 500 eV (PAW, Γ point, dipole correction) then relaxed it for up to 12 steps, towards 0.12 eV/Å. Atoms tagged 0 stayed where the potentials put them, and those tagged 2 moved as one body. The undoped stacks' and crystalline oxides' values were calculated beforehand in the DFT code, with the same PAW files. A threshold shift is the vacuum step of a blank, which is the same stack with a layer of HfO₂, less this stack's.", "check_against_measurements": "This method missed its check: for six elements, differences between mean shifts were 0.32 V off, where 0.25 was allowed and predicting no change gives 0.44. That supports a large change's direction, and not its size. The other quantities are unchecked. No measured shift was compared for Ce. Measured with Ti alone, in other stacks: about +0.25 V for 1 nm of its oxide (Maeng et al., Applied Physics Letters 96, 082905, 2010).", "limits": "There is no silicon channel, gate metal or fixed charge, and the layer was put at the interface by hand. The potentials have no explicit long-range electrostatics. PET-MAD's energies favour large dipoles more than r²SCAN's do, so it probably exaggerates differences between layers. The slab's free faces can set its gap. The melt's height is fixed by an assumed volume for each oxide, which the added thickness mostly repeats.", "note": "This is one small glass. Its step scatters from glass to glass by 0.6 to 1.2 V, depending on the layer, so only the mean of many is a prediction. A state's shares are as the DFT code divides it among the atoms, and another division would give other shares.", "zero_of_the_shifts": "The blank only adds HfO₂ to HfO₂, which should shift nothing, yet its vacuum step lies 0.26 ± 0.05 V from that of the stack with no layer, for an unknown cause. So the zero of these shifts is unsure by about that much, and those from the blank were mostly more negative than the measured ones.", "threshold_shift_of_all_cells_V": {"mean": -0.348, "standard_error": 0.055, "cells": 124, "mean_from_the_stack_with_no_layer": -0.085}, "r2SCAN": {"vacuum_step_hafnia_less_silica_eV": -1.342, "slab_gap_eV": 1.613, "highest_filled_state_shares": {"O": 0.95, "Si": 0.0, "Hf": 0.04, "Ce": 0.0, "Ti": 0.0}, "lowest_empty_state_shares": {"O": 0.04, "Si": 0.0, "Hf": 0.0, "Ce": 0.96, "Ti": 0.0}, "threshold_shift_V": -0.602, "largest_force_left_eV_per_angstrom": 0.079, "dopants": {"Ce": {"effective_coordination_number": 5.01, "oxygen_bond_angstrom": 2.223, "share_of_its_oxygens_on_Si": 0.17, "share_of_its_oxygens_on_Hf": 0.56}, "Ti": {"effective_coordination_number": 4.67, "oxygen_bond_angstrom": 1.879, "share_of_its_oxygens_on_Si": 0.53, "share_of_its_oxygens_on_Hf": 0.35}}, "Si_O_Si_bridges": 42, "oxygens_on_one_Si": 12, "O_O_bonds": 0}, "structure_from_the_learned_potentials": {"cell_angstrom": [10.5, 10.5, 29.0], "elements": "O O O O O Si Si O Si Si Si Si O O O O O O Si O O O Si O Si Si O Si Si O O O O O O Si O O O O Si O O O O Si Si Si O O O Si Si Si O O O O O O O Si O O O Si O O Si Si O O Hf Hf O Hf Hf O Hf O O O O O Hf O O O O Hf O O Hf Hf Hf Hf Hf O Hf O O Hf Hf O O O O O O O O Hf O O Hf O Hf O O O O O Hf O O Hf O O O O O Hf O O O O Hf O Hf O O O Hf O O O O O O Ce O O Ti O O Ti Ce O Ti O O Ti Ce O O Ce O O", "tags": "111000101010110100111100010011000101110011101011010100111101110001110000212121122211121111122121111122212111222222222221211111122122211121121222111111111111111111111111", "positions_angstrom": [[7.4, 0.559, 9.707], [0.699, 8.399, 11.969], [9.172, 9.209, 13.33], [3.056, 2.138, 5.194], [9.836, 2.84, 7.487], [6.588, 8.017, 8.444], [6.67, 6.748, 13.607], [6.633, 6.939, 7.24], [2.6, 8.243, 9.175], [5.746, 5.693, 6.752], [6.183, 3.504, 11.036], [9.728, 3.36, 5.933], [9.266, 9.39, 10.424], [4.011, 9.717, 12.835], [7.892, 8.933, 8.289], [2.402, 0.761, 11.419], [4.562, 0.267, 6.362], [6.863, 2.815, 7.427], [7.651, 6.269, 10.683], [0.536, 2.757, 12.127], [6.518, 3.77, 14.02], [6.615, 7.213, 9.845], [1.737, 2.535, 6.028], [1.404, 1.349, 7.104], [3.181, 6.99, 6.607], [0.27, 6.488, 9.779], [0.522, 5.616, 8.436], [4.098, 9.515, 7.228], [9.926, 9.377, 11.919], [3.23, 8.67, 10.618], [2.936, 9.624, 8.38], [5.341, 8.984, 8.117], [10.031, 4.957, 6.058], [10.439, 0.412, 12.031], [1.696, 6.51, 6.206], [0.905, 1.428, 11.23], [1.022, 7.893, 9.338], [4.952, 4.014, 11.934], [3.284, 7.019, 8.242], [5.412, 4.876, 8.113], [3.622, 10.108, 11.306], [0.55, 1.63, 9.651], [7.206, 4.697, 10.628], [1.871, 3.975, 6.797], [3.877, 3.72, 14.388], [6.883, 3.196, 5.832], [1.153, 6.942, 12.531], [9.931, 3.136, 13.288], [3.531, 8.483, 6.106], [7.695, 6.203, 14.741], [0.426, 2.668, 5.072], [5.067, 4.319, 13.514], [5.512, 3.273, 8.227], [0.095, 1.511, 8.06], [9.16, 6.493, 10.1], [7.473, 6.775, 12.213], [0.986, 6.006, 11.172], [6.084, 2.11, 16.208], [6.562, 4.777, 5.703], [4.87, 0.372, 10.596], [6.738, 10.064, 12.143], [8.568, 10.103, 9.125], [9.449, 0.382, 7.962], [4.343, 6.039, 6.027], [8.344, 2.953, 5.225], [6.433, 0.66, 11.006], [5.467, 2.869, 9.739], [4.417, 1.844, 18.461], [0.892, 5.282, 6.898], [4.426, 1.811, 5.985], [4.299, 2.592, 7.408], [5.72, 2.302, 5.137], [7.474, 1.871, 23.498], [0.507, 2.971, 19.819], [2.221, 0.728, 23.917], [9.185, 0.348, 18.55], [3.973, 1.878, 23.497], [7.32, 0.158, 14.77], [9.443, 0.264, 14.607], [2.218, 5.982, 23.925], [0.471, 3.131, 21.919], [9.221, 8.421, 23.866], [5.761, 3.85, 20.298], [2.611, 6.912, 13.179], [2.232, 0.365, 18.543], [5.726, 0.728, 23.92], [5.571, 5.328, 16.328], [0.143, 6.586, 13.779], [2.923, 6.764, 16.616], [3.867, 3.209, 19.856], [9.239, 9.572, 20.208], [0.468, 5.657, 22.11], [3.969, 7.132, 23.495], [9.345, 5.639, 18.555], [9.222, 9.789, 22.388], [0.894, 2.649, 16.351], [7.582, 3.107, 19.749], [2.589, 1.454, 16.582], [0.512, 8.218, 19.729], [0.405, 6.865, 18.149], [9.219, 5.98, 23.928], [0.47, 1.874, 23.498], [5.722, 9.792, 22.392], [5.758, 9.637, 20.225], [5.721, 5.984, 23.924], [0.421, 4.256, 18.222], [9.249, 4.366, 20.243], [0.75, 1.295, 14.734], [7.474, 0.406, 22.1], [5.72, 3.17, 23.872], [9.222, 3.166, 23.88], [2.22, 9.795, 22.389], [2.218, 8.423, 23.861], [0.47, 8.383, 21.908], [7.472, 7.128, 23.497], [0.47, 0.41, 22.102], [9.221, 4.538, 22.405], [7.48, 3.129, 21.919], [5.717, 8.424, 23.867], [0.55, 9.696, 18.347], [3.972, 8.384, 21.909], [9.291, 0.534, 16.513], [2.109, 5.67, 18.09], [2.224, 9.593, 20.273], [7.288, 1.463, 18.646], [7.379, 8.16, 19.696], [2.128, 4.35, 20.274], [7.476, 8.378, 21.91], [3.97, 5.656, 22.112], [2.06, 9.251, 14.866], [3.974, 0.41, 22.104], [5.721, 4.544, 22.402], [2.223, 3.169, 23.872], [2.244, 1.814, 19.935], [3.842, 9.59, 18.202], [9.304, 1.848, 19.979], [0.469, 7.13, 23.494], [5.653, 7.142, 19.632], [4.087, 8.307, 19.812], [9.22, 0.723, 23.918], [0.069, 3.74, 14.698], [7.473, 5.656, 22.111], [2.218, 4.542, 22.401], [3.973, 3.131, 21.915], [9.18, 7.081, 19.98], [7.562, 9.481, 18.141], [7.693, 6.862, 17.873], [5.243, 5.946, 13.59], [6.824, 2.138, 11.648], [5.791, 0.223, 17.726], [6.074, 8.134, 14.148], [8.806, 2.012, 13.771], [6.726, 2.008, 14.517], [4.616, 9.846, 15.409], [2.192, 4.117, 16.502], [7.288, 5.587, 16.687], [4.322, 3.543, 16.552], [2.439, 7.104, 19.569], [9.502, 5.443, 14.511], [3.871, 4.602, 18.419], [5.258, 1.303, 13.76], [5.888, 9.942, 13.794], [3.593, 7.687, 14.919], [9.094, 4.476, 12.94], [9.249, 5.307, 16.357], [2.916, 0.52, 14.507], [7.681, 4.285, 18.099], [0.49, 1.699, 18.114]]}, "structure_after_r2SCAN": {"cell_angstrom": [10.5, 10.5, 29.0], "elements": "O O O O O Si Si O Si Si Si Si O O O O O O Si O O O Si O Si Si O Si Si O O O O O O Si O O O O Si O O O O Si Si Si O O O Si Si Si O O O O O O O Si O O O Si O O Si Si O O Hf Hf O Hf Hf O Hf O O O O O Hf O O O O Hf O O Hf Hf Hf Hf Hf O Hf O O Hf Hf O O O O O O O O Hf O O Hf O Hf O O O O O Hf O O Hf O O O O O Hf O O O O Hf O Hf O O O Hf O O O O O O Ce O O Ti O O Ti Ce O Ti O O Ti Ce O O Ce O O", "tags": "111000101010110100111100010011000101110011101011010100111101110001110000212121122211121111122121111122212111222222222221211111122122211121121222111111111111111111111111", "positions_angstrom": [[7.426, 0.605, 9.66], [0.792, 8.504, 11.899], [9.296, 9.295, 13.346], [3.056, 2.138, 5.194], [9.836, 2.84, 7.487], [6.588, 8.017, 8.444], [6.821, 6.872, 13.564], [6.633, 6.939, 7.24], [2.624, 8.249, 9.175], [5.746, 5.693, 6.752], [6.252, 3.556, 11.002], [9.728, 3.36, 5.933], [9.298, 9.454, 10.431], [4.145, 9.772, 12.804], [7.892, 8.933, 8.289], [2.477, 0.779, 11.393], [4.562, 0.267, 6.362], [6.863, 2.815, 7.427], [7.704, 6.316, 10.652], [0.695, 2.841, 12.066], [6.64, 3.912, 13.871], [6.612, 7.214, 9.84], [1.737, 2.535, 6.028], [1.404, 1.349, 7.104], [3.181, 6.99, 6.607], [0.294, 6.528, 9.747], [0.522, 5.616, 8.436], [4.098, 9.515, 7.228], [9.994, 9.454, 11.908], [3.285, 8.686, 10.605], [2.936, 9.624, 8.38], [5.341, 8.984, 8.117], [10.031, 4.957, 6.058], [10.51, 0.496, 12.032], [1.696, 6.51, 6.206], [0.995, 1.478, 11.202], [1.039, 7.93, 9.303], [5.01, 4.121, 11.851], [3.284, 7.019, 8.242], [5.412, 4.876, 8.113], [3.695, 10.124, 11.281], [0.585, 1.64, 9.636], [7.297, 4.733, 10.614], [1.871, 3.975, 6.797], [4.0, 3.917, 14.323], [6.883, 3.196, 5.832], [1.286, 7.055, 12.446], [10.117, 3.286, 13.228], [3.531, 8.483, 6.106], [7.879, 6.322, 14.662], [0.426, 2.668, 5.072], [5.18, 4.474, 13.411], [5.512, 3.273, 8.227], [0.095, 1.511, 8.06], [9.189, 6.56, 10.042], [7.599, 6.883, 12.162], [1.027, 6.076, 11.14], [6.317, 2.299, 16.095], [6.562, 4.777, 5.703], [4.927, 0.399, 10.556], [6.832, 10.124, 12.096], [8.575, 10.108, 9.117], [9.449, 0.382, 7.962], [4.343, 6.039, 6.027], [8.344, 2.953, 5.225], [6.483, 0.712, 10.967], [5.517, 2.881, 9.739], [4.761, 2.194, 18.363], [0.892, 5.282, 6.898], [4.426, 1.811, 5.985], [4.299, 2.592, 7.408], [5.72, 2.302, 5.137], [7.775, 2.199, 23.416], [0.792, 3.268, 19.748], [2.522, 1.055, 23.835], [9.454, 0.652, 18.483], [4.274, 2.205, 23.415], [7.502, 0.322, 14.678], [9.646, 0.423, 14.54], [2.519, 6.309, 23.843], [0.772, 3.458, 21.836], [9.522, 8.748, 23.784], [6.062, 4.175, 20.217], [2.77, 6.995, 13.019], [2.49, 0.637, 18.462], [6.027, 1.055, 23.838], [5.84, 5.53, 16.234], [0.343, 6.754, 13.754], [3.167, 6.943, 16.545], [4.178, 3.528, 19.769], [9.544, 9.886, 20.128], [0.769, 5.984, 22.028], [4.27, 7.459, 23.413], [9.616, 5.942, 18.486], [9.522, 10.116, 22.306], [1.139, 2.841, 16.265], [7.874, 3.408, 19.689], [2.843, 1.655, 16.503], [0.796, 8.512, 19.651], [0.691, 7.138, 18.1], [9.52, 6.307, 23.846], [0.771, 2.202, 23.416], [6.023, 10.12, 22.31], [6.049, 9.959, 20.133], [6.022, 6.311, 23.842], [0.668, 4.542, 18.165], [9.524, 4.678, 20.168], [0.97, 1.457, 14.649], [7.774, 0.734, 22.018], [6.021, 3.497, 23.79], [9.523, 3.493, 23.798], [2.521, 10.122, 22.306], [2.519, 8.75, 23.779], [0.771, 8.71, 21.826], [7.772, 7.456, 23.415], [0.771, 0.737, 22.02], [9.522, 4.866, 22.323], [7.781, 3.456, 21.837], [6.018, 8.751, 23.785], [0.834, 9.961, 18.247], [4.273, 8.711, 21.827], [9.508, 0.799, 16.428], [2.369, 5.908, 18.066], [2.506, 9.907, 20.188], [7.584, 1.765, 18.574], [7.661, 8.461, 19.634], [2.421, 4.673, 20.17], [7.777, 8.706, 21.828], [4.271, 5.983, 22.03], [2.217, 9.375, 14.783], [4.275, 0.737, 22.022], [6.022, 4.871, 22.32], [2.524, 3.496, 23.79], [2.545, 2.134, 19.805], [4.138, 9.915, 18.134], [9.594, 2.152, 19.918], [0.77, 7.458, 23.412], [5.932, 7.461, 19.549], [4.368, 8.619, 19.742], [9.521, 1.05, 23.836], [0.255, 3.893, 14.64], [7.774, 5.983, 22.029], [2.519, 4.869, 22.319], [4.274, 3.459, 21.833], [9.454, 7.391, 19.905], [7.841, 9.771, 18.08], [7.96, 7.141, 17.79], [5.383, 6.094, 13.495], [6.888, 2.189, 11.622], [6.077, 0.52, 17.671], [6.249, 8.248, 14.151], [8.989, 2.174, 13.712], [6.901, 2.159, 14.389], [4.775, 9.98, 15.327], [2.432, 4.297, 16.474], [7.544, 5.836, 16.639], [4.573, 3.786, 16.467], [2.735, 7.414, 19.481], [9.693, 5.608, 14.448], [4.169, 4.889, 18.32], [5.398, 1.425, 13.714], [6.05, 10.055, 13.781], [3.719, 7.814, 14.783], [9.307, 4.635, 12.873], [9.505, 5.555, 16.292], [3.105, 0.667, 14.454], [7.966, 4.552, 18.021], [0.737, 1.962, 18.043]]}, "run_times": ["melt and quench of 2 cells with the learned potential PET-MAD, 64 runs (168 atoms): 2,435 to 5,540 s each on 4 vCPUs (AMD EPYC, Intel Xeon).", "r²SCAN relaxation, 128 runs (168 atoms): 388 to 6,854 s each on 16 vCPUs (AMD EPYC, Intel Xeon).", "HSE06 single point, 3 runs (168 atoms): 588 to 840 s each on 16 vCPUs (AMD EPYC)."]}